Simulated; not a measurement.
{"formula": "SrBiCuS3", "space_group": "Pnma", "property": "large polarons", "method": {"name": "r²SCAN, by Fröhlich's model and Feynman's solution of it, from the band masses, the Born charges and the vibrations at Γ", "program": "dft", "known_error": "In our tests on six simple semiconductors and halides, the electrons' coupling lay within 20% of the value that follows from measurements in five (listed by Devreese, arXiv:cond-mat/0004497) and was half of it in CuCl (whose measured phonon we took from memory), and holes, edges of d or f bands and compounds of Pb, Bi or Po weren't tested."}, "notes": ["Spin–orbit coupling is left out. Where an edge is made of the levels of Bi, other than s levels, it can change that carrier's mass severalfold, and the other values change with the mass.", "Masses are in electron masses, at the polar phonons' energy from each band edge, and α is the Fröhlich coupling. The model leaves out short-range forces, which can trap a carrier whatever its α.", "The remaining notes are on the crystal's structure and ground state.", "r²SCAN puts Cu's and Ag's filled d levels too high, so such a compound's gap is typically 0.6 to 1.1 eV too narrow, and can close.", "With spin–orbit coupling a gap in r²SCAN is usually too narrow, so it needn't be nearer the real one than the gap without."], "caution": "Some of these results are doubtful; see the notes after them.", "values": {"electron_frohlich_coupling": 2.44, "electron_polaron_binding_meV": 66, "electron_polaron_mass_m_e": 1.8, "hole_frohlich_coupling": 2.64, "hole_polaron_binding_meV": 72, "hole_polaron_mass_m_e": 3.1, "mean_longitudinal_polar_phonon_meV": 26}, "structure": {"cell": {"a": 11.722, "b": 4.022, "c": 11.429}, "sites": [["Sr", "4c", 0.1771, 0.25, 0.0048], ["Bi", "4c", 0.4824, 0.25, 0.8135], ["Cu", "4c", 0.2676, 0.25, 0.2831], ["S", "4c", 0.1261, 0.25, 0.443], ["S", "4c", 0.2869, 0.25, 0.6989], ["S", "4c", 0.4515, 0.25, 0.354]], "relaxed_in": "r²SCAN", "starting_structure": "a guess, made by putting other elements into another crystal's structure, and relaxing or resizing it with learned potentials"}, "ground_state": {"method": "r²SCAN", "program": "dft", "energy_above_hull_meV_per_atom": 0, "magnetic_order": "none"}, "notes_on_the_results": {"notes": ["ε∞ is 8.42 and ε₀ is 39.2, and 1/ε∞ − 1/ε₀, as a mean over directions, is 0.0891. The longitudinal polar modes that screen most lie between 11 and 36 meV. One mean stands for them only roughly.", "Electrons, at Γ: the conductivity mass is 0.93, and α uses ⟨√m⟩² = 1.4. Summed over the polar modes, α is 2.44, and with a mean phonon of 26 meV the length √(ħ/2mω) is 10.0 Å. The polaron is bound by 66.2 meV, and its mass is 1.8. With the band's anisotropy, the coupling adds to the polaron's mass, to first order, as α = 3.35 would in a round band. By direction and band, the masses run from about 0.45 to 5.0 or more, so one mass stands for them only roughly. The band is no ellipsoid, and by a rough estimate its warping could change the polaron's mass by a tenth to a fifth.", "Holes, at Γ: the conductivity mass is 1.6, and α uses ⟨√m⟩² = 1.7. Summed over the polar modes, α is 2.64, and with a mean phonon of 26 meV the length √(ħ/2mω) is 9.4 Å. The polaron is bound by 71.5 meV, and its mass is 3.1. With the band's anisotropy, the coupling adds to the polaron's mass, to first order, as α = 3.26 would in a round band. By direction and band, the masses run from about 0.71 to 3.8 or more, so one mass stands for them only roughly.", "Each band within 0.12 eV of an edge is calculated out to 0.4 Å⁻¹ from it, and interpolated smoothly between the calculated directions. The conductivity mass is from the carriers' mean squared speed in those bands, by Boltzmann's weights. Their kT is set to two fifths of the phonons' energy, so that a parabolic band's current would be carried at that energy.", "For the coupling and the range of masses, a band is taken as a parabola in each direction, which understates α and the polaron's mass where it flattens further out. Where it doesn't reach the phonons' energy, the parabola is fitted where it comes nearest to that, and is rough. In the coupling, a split-off band counts by its Boltzmann factor at 300 K, or is left out if it's over 0.04 eV away and flat in some direction. A polaron's mass is the conductivity mass times the factor that Feynman's whole solution gives for the ellipsoid that best fits its band.", "With so narrow a calculated gap, ε∞ and a light band's mass can be far off, and the polarons' values with them."]}, "run_times": {"this_property": ["r²SCAN DFPT Γ-point phonons, permittivity and Born charges with their ground state (24 atoms, 40 k-points, further k-points of its own for the field's response): 5.2 min on 16 vCPUs (Intel Xeon).", "r²SCAN single point with band energies (24 atoms, 20 k-points, bands at 56 k-points): 28 s on 16 vCPUs (Intel Xeon).", "Together these used 91 vCPU-minutes."]}}